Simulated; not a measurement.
{"formula": "CaNiPdGa2", "space_group": "I-4m2", "property": "optical response and colour of a metal", "method": {"name": "r²SCAN", "program": "dft", "known_error": "In our tests on 21 metals, its reflectance near 633 nm missed the measured one by 4 percentage points in the median, but by 19 to 28 in copper, TiN and AuAl₂, and in an earlier test by 38 in VN."}, "notes": ["The spectrum is that of independent particles, without local fields or spin–orbit coupling. The free electrons' damping isn't calculated, but taken as 0.1 eV. The transitions between bands are smeared by 0.1 eV, and their lifetimes, which would smooth peaks and dips, are left out.", "A reflectance is a flat surface's at normal incidence, and the colour is that of its mirror reflection in daylight. They and ε are means over polarisations. The film is free-standing and has that mean ε, and the sunlight is AM1.5G. The sphere is far smaller than the wavelength, and a value for a range is a mean over photon energy.", "The lowest plasmon is taken as the first energy at which ε₁ rises through zero with an ε₂ under 2, or under 5 if that zero is sharp. The strongest peak of energy loss can lie far higher. Over 8 eV ε₁ often grazes zero, so the plasmon can be many eV wide, and another zero could have counted. Its energy hasn't been tested against measurement."], "values": {"unscreened_plasma_energy_of_free_electrons_eV": 4.75, "least_unscreened_plasma_energy_over_polarisations_eV": 4.51, "polarisation_of_plasmon_and_onset": "along c", "lowest_plasmon_eV": 13.29, "interband_onset_eV": null, "reflectance_percent": {"450 nm": 54, "550 nm": 62, "633 nm": 63, "650 nm": 64}, "permittivity_at_633_nm": {"ε1": -8.3, "ε2": 14}, "interband_ε2": {"0.5 eV": 87, "0.75 eV": 46, "1 eV": 36, "1.25 eV": 25, "1.5 eV": 23, "2 eV": 13, "3 eV": 7.8, "5 eV": 5.2}, "plasmonic_quality_−ε1/ε2_at_633_nm": 0.61, "colour_CIELAB": {"L*": 82, "a*": -1, "b*": 6, "C*": 7}, "sunlight_absorbed_by_an_opaque_piece_percent": 33, "daylight_through_a_10_nm_film_percent": 32, "width_of_hyperbolic_range_eV": 0.0, "absorption_of_a_small_sphere_in_water_um2_per_um3": {"400 to 700 nm": 24, "700 to 1350 nm": 4.7}, "mean_interband_ε2_from_800_to_2500_nm": 39}, "structure": {"cell": {"a": 4.064, "c": 10.657}, "sites": [["Ca", "2a", 0, 0, 0], ["Ni", "2c", 0, 0.5, 0.25], ["Pd", "2d", 0, 0.5, 0.75], ["Ga", "4e", 0, 0, 0.3775]], "relaxed_in": "r²SCAN", "starting_structure": "a calculated one from the Alexandria database"}, "ground_state": {"method": "r²SCAN", "program": "dft", "energy_above_hull_meV_per_atom": 64, "magnetic_order": "none"}, "notes_on_the_results": {"notes": ["The free electrons' plasma energy is 4.75 eV (4.5 across c and 5.2 along c). The plasmon is given for light polarised along c, where the crystal conducts best. That polarisation's ε₁ first rises through zero at 3.84 eV, but with an ε₂ of 5.1 that is too damped to count as a plasmon. The lowest zero that is sharp, or has little loss, is the plasmon at 13.29 eV.", "Up to 8 eV, the mean ε₂ of the transitions between bands has a local peak of 5.8 at 5.3 eV. For light polarised along c, the ε₂ of the transitions between bands is already over 1 at 0.3 eV, the lowest energy that is looked at, so no onset is given. A clear window, in which it stays under 1 just above the plasmon, is looked for only where the plasmon lies under 5 eV.", "Between 0.5 and 5 eV, a small sphere of it in water absorbs with its most prominent peak at 4.48 eV, where its cross-section for each volume is 81 μm² per μm³ and ε is −1.3 + 3.9i for the polarisation that absorbs most. The sphere's plasmon needs ε₁ near −3.5 and a small ε₂.", "From 3.85 eV to 4.80 eV, ε₁ is negative for one polarisation and positive for another, and that is the widest of several such stretches. But to count as hyperbolic it has to be larger in size than ε₂ in both, and no such range is 0.05 eV wide. Within that stretch it comes nearest at 4.12 eV, where ε is −1.3 + 5.3i across c and 1.1 + 5.9i along c."]}, "run_times": {"this_property": ["r²SCAN single point with independent-particle optics (5 atoms, 800 k-points, 400-point k-mesh for the optics, 80 bands, k·p interpolation between the k-points): 58 s on 4 vCPUs (AMD EPYC)."]}}